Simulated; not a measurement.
{"formula": "Zn2SiO4", "space_group": "I-42m", "property": "elastic stiffness", "method": {"name": "r²SCAN, from the stresses under strains of about 1% with the atoms relaxed, at 0 K", "program": "dft", "known_error": "In our tests of r²SCAN on semiconductors and insulators without moments, the bulk modulus was typically 6% from the measured one (167 crystals), and the shear modulus 4%, mostly too high (57)."}, "notes": ["The constants are the independent ones, in Voigt's notation, with x along a and y in the plane of a and b.", "The first three moduli are a polycrystal's, as Hill's means of Reuss's and Voigt's bounds, and they give the sound speeds and the Debye temperature. The hydrostatic bulk modulus is a single crystal's, in the limit of zero pressure. The minimum conductivity is Cahill's estimate of what vibrations alone would carry in the same solid fully disordered, at high temperature, and isn't the crystal's.", "An elastically stable crystal can still have unstable vibrations.", "The remaining notes are on the crystal's structure and ground state.", "The gap in r²SCAN is typically 20 to 30% too narrow, by our tests."], "caution": "The crystal's structure or ground state is in some doubt; see the notes after the results.", "structure": {"cell": {"a": 4.727, "c": 7.692}, "sites": [["Zn", "4d", 0, 0.5, 0.25], ["Si", "2a", 0, 0, 0], ["O", "8i", 0.2, 0.2, 0.1215]], "relaxed_in": "r²SCAN", "starting_structure": "a calculated one from the Alexandria database"}, "values": {"bulk_modulus_GPa": 113, "shear_modulus_GPa": 36.6, "young_modulus_GPa": 99.2, "poisson_ratio": 0.35, "elastically_stable": true, "elastic_constants_GPa": {"C11": 146, "C12": 92.4, "C13": 102, "C33": 135, "C44": 56.2, "C66": 47.6}, "density_g_per_cm3": 4.31, "hydrostatic_bulk_modulus_GPa": 113, "bulk_modulus_bounds_GPa": [113, 113], "shear_modulus_bounds_GPa": [32.6, 40.7], "universal_anisotropy_index": 1.3, "bulk_over_shear_modulus": 3.09, "young_moduli_along_x_y_z_GPa": [65.7, 65.7, 47.9], "linear_compressibilities_along_x_y_z_per_TPa": [2.9, 2.9, 3.02], "longitudinal_sound_speed_km_per_s": 6.14, "transverse_sound_speed_km_per_s": 2.92, "mean_sound_speed_km_per_s": 3.28, "debye_temperature_K": 424, "minimum_lattice_thermal_conductivity_W_per_m_K": 1.3}, "measured": ["Measured on Zn2SiO4 (willemite, R-3): Debye temperature 815 K (298 K, calorimetric, effective value from heat capacity at room temperature).", "Measured on Zn2SiO4 (willemite, R-3): Debye temperature 815 K (298 K, calorimetric, effective value from room-temperature heat capacity).", "Measured on Zn2SiO4 (rhombohedral, R-3): density 4.2 g/cm³.", "Measured on Zn2SiO4 (willemite, R-3): density 3.9 g/cm³.", "Measured on Zn2SiO4 (willemite, R-3): density 4 g/cm³ (specific gravity of mineral)."], "ground_state": {"method": "r²SCAN", "program": "dft", "energy_above_hull_meV_per_atom": 30, "magnetic_order": "none"}, "notes_on_the_results": {"notes": ["The remaining notes are on the crystal's structure and ground state.", "The crystal lies 30 meV per atom above another structure of this formula, a measured one (COD 9007627) in space group R-3."]}, "run_times": {"this_property": ["r²SCAN relaxation in a fixed cell for the elastic constants, 5 runs (7 atoms, 200 k-points): from 7 s (1 step) to 18 s (5 steps) on 4 vCPUs (AMD EPYC), summing to 74 s."]}}